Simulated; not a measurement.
{"material": "amorphous SiO₂/largely crystalline HfO₂ with an oxide layer of 50% Be and 50% Cs", "family": "dipole layers between amorphous silica and largely crystalline hafnia", "design": {"dopant": "Cs", "codopant": "Be", "share": 50}, "added_cations_1e14_per_cm2": {"Be": 3.63, "Cs": 3.63}, "method": "Learned potentials made this structure. NEP89 quenched the two films, and PET-MAD relaxed them, and then, with every mass set to 25 u, melted the middle of the stack at 5000 K, held it at 3200 K for 4.5 ps, cooled it to 1400 K in 9 ps and then to 100 K, and relaxed it. r²SCAN at 500 eV (PAW, Γ point, dipole correction) then relaxed it for up to 12 steps, towards 0.12 eV/Å. Atoms tagged 0 stayed where the potentials put them, and those tagged 2 moved as one body. The undoped stacks' and crystalline oxides' values were calculated beforehand in the DFT code, with the same PAW files. A threshold shift is the vacuum step of a blank, which is the same stack with a layer of HfO₂, less this stack's.", "check_against_measurements": "This method missed its check: for six elements, differences between mean shifts were 0.32 V off, where 0.25 was allowed and predicting no change gives 0.44. That supports a large change's direction, and not its size. The other quantities are unchecked. No measured shift was compared for Be. No measured shift was compared for Cs.", "limits": "There is no silicon channel, gate metal or fixed charge, and the layer was put at the interface by hand. The potentials have no explicit long-range electrostatics. PET-MAD's energies favour large dipoles more than r²SCAN's do, so it probably exaggerates differences between layers. The slab's free faces can set its gap. The melt's height is fixed by an assumed volume for each oxide, which the added thickness mostly repeats.", "note": "This is one small glass. Its step scatters from glass to glass by 0.6 to 1.2 V, depending on the layer, so only the mean of many is a prediction. A state's shares are as the DFT code divides it among the atoms, and another division would give other shares.", "zero_of_the_shifts": "The blank only adds HfO₂ to HfO₂, which should shift nothing, yet its vacuum step lies 0.26 ± 0.05 V from that of the stack with no layer, for an unknown cause. So the zero of these shifts is unsure by about that much, and those from the blank were mostly more negative than the measured ones.", "threshold_shift_of_all_cells_V": {"mean": -1.373, "standard_error": 0.101, "cells": 124, "mean_from_the_stack_with_no_layer": -1.105}, "r2SCAN": {"vacuum_step_hafnia_less_silica_eV": 0.727, "slab_gap_eV": 3.229, "highest_filled_state_shares": {"O": 0.95, "Si": 0.0, "Hf": 0.04, "Cs": 0.0, "Be": 0.0}, "lowest_empty_state_shares": {"O": 0.61, "Si": 0.38, "Hf": 0.0, "Cs": 0.01, "Be": 0.0}, "threshold_shift_V": -1.693, "largest_force_left_eV_per_angstrom": 0.106, "dopants": {"Be": {"effective_coordination_number": 3.36, "oxygen_bond_angstrom": 1.614, "share_of_its_oxygens_on_Si": 0.08, "share_of_its_oxygens_on_Hf": 0.92}, "Cs": {"effective_coordination_number": 5.49, "oxygen_bond_angstrom": 3.035, "share_of_its_oxygens_on_Si": 0.58, "share_of_its_oxygens_on_Hf": 0.58}}, "Si_O_Si_bridges": 45, "oxygens_on_one_Si": 6, "O_O_bonds": 0}, "HSE06_on_that_structure": {"vacuum_step_hafnia_less_silica_eV": 0.685, "slab_gap_eV": 4.178}, "structure_from_the_learned_potentials": {"cell_angstrom": [10.5, 10.5, 29.0], "elements": "O Si Si Si O O O Si O O O O O O O Si O O Si Si O O Si O O Si O O Si O Si O Si O Si O O O Si O O O O O Si Si O O O Si O O O O Si O O Si O O O O O Si O Si O Si Si Si O O O O Hf O O O Hf Hf O Hf O Hf Hf O O Hf O O O O Hf O O O O Hf Hf O O O Hf O O Hf O O O O Hf O Hf Hf O O Hf Hf Hf O O O O O O O O O Hf O O Hf Hf Hf Hf O O O O Hf O O O O O Cs Cs O O Be Cs Be O O Be O Be Cs", "tags": "00010101100101010011101101110001011110000001000010010101011110101100010112121211111222221212111212222222112122211212121121221211112122121122211111111111111111", "positions_angstrom": [[7.743, 0.365, 5.592], [9.655, 6.299, 8.211], [7.18, 1.645, 6.468], [8.35, 6.748, 11.059], [1.966, 5.513, 5.795], [2.677, 4.325, 9.711], [10.245, 7.582, 7.426], [2.219, 8.791, 10.25], [1.069, 9.826, 10.802], [6.762, 8.245, 5.398], [7.498, 1.3, 8.046], [9.443, 10.315, 9.654], [8.402, 5.485, 7.561], [4.648, 10.159, 13.429], [0.429, 5.288, 8.133], [0.318, 0.801, 14.868], [3.124, 0.401, 6.819], [3.268, 7.054, 7.557], [1.316, 8.455, 14.088], [2.484, 5.55, 10.849], [6.807, 6.17, 11.166], [9.973, 4.476, 5.841], [5.207, 6.58, 11.191], [5.18, 7.775, 12.299], [5.882, 6.712, 7.385], [0.157, 6.03, 12.911], [8.378, 8.334, 11.396], [7.015, 10.132, 10.191], [1.796, 0.036, 7.689], [5.55, 1.588, 6.268], [4.544, 6.226, 8.143], [2.116, 7.123, 10.336], [3.195, 3.532, 8.235], [9.118, 6.644, 9.665], [9.467, 1.819, 12.3], [8.327, 2.873, 12.199], [10.378, 5.535, 14.437], [1.057, 1.199, 8.583], [6.973, 10.341, 8.594], [4.412, 6.795, 5.259], [4.245, 4.676, 7.761], [9.366, 8.758, 5.407], [4.045, 2.17, 8.344], [3.983, 5.554, 11.63], [7.913, 9.271, 5.987], [8.308, 4.665, 6.163], [7.144, 5.593, 5.36], [2.264, 9.379, 8.734], [10.348, 1.834, 13.684], [2.872, 6.86, 5.979], [5.365, 10.351, 8.236], [4.812, 6.772, 9.638], [7.734, 9.245, 7.636], [3.491, 9.239, 11.156], [6.051, 6.814, 5.774], [0.071, 1.787, 11.034], [7.751, 3.126, 6.137], [8.477, 9.866, 10.886], [0.854, 9.992, 14.035], [2.875, 8.261, 13.613], [0.494, 7.619, 12.935], [1.903, 3.441, 7.223], [9.216, 5.933, 12.137], [0.908, 4.65, 6.7], [1.34, 5.263, 12.008], [4.019, 8.91, 12.669], [0.64, 10.018, 6.718], [0.274, 8.526, 6.227], [4.538, 0.976, 7.386], [0.355, 0.592, 10.001], [1.712, 7.989, 5.589], [8.769, 0.266, 12.18], [9.036, 7.443, 19.529], [2.296, 5.783, 21.92], [7.626, 3.986, 18.345], [10.269, 2.288, 21.714], [0.989, 7.816, 15.506], [2.297, 9.283, 21.923], [5.053, 2.12, 19.556], [4.746, 5.625, 19.583], [6.074, 0.423, 20.192], [10.184, 5.79, 19.508], [1.542, 1.358, 15.757], [3.762, 9.282, 23.32], [6.427, 0.539, 22.218], [7.542, 2.29, 21.921], [5.014, 5.788, 21.736], [6.427, 7.537, 22.219], [9.075, 4.062, 19.852], [5.057, 0.536, 23.693], [2.988, 5.419, 18.527], [7.873, 4.039, 23.737], [0.051, 9.222, 19.453], [6.266, 3.965, 19.972], [1.111, 4.229, 20.057], [7.539, 9.289, 21.924], [3.754, 0.38, 19.135], [3.762, 2.282, 23.32], [9.019, 2.287, 23.301], [10.311, 7.538, 23.668], [7.871, 0.54, 23.736], [10.268, 5.786, 21.713], [3.761, 5.782, 23.318], [5.014, 9.288, 21.737], [1.112, 7.473, 20.063], [2.492, 0.845, 17.525], [2.614, 7.532, 23.737], [8.77, 9.737, 18.546], [2.614, 4.032, 23.736], [5.058, 7.534, 23.694], [1.182, 0.532, 22.201], [6.406, 5.829, 18.235], [5.654, 2.221, 16.322], [1.182, 4.032, 22.199], [4.124, 0.057, 16.185], [2.614, 0.532, 23.741], [8.334, 0.709, 17.36], [9.019, 5.786, 23.301], [0.026, 2.503, 19.576], [1.286, 9.82, 18.005], [10.313, 4.034, 23.669], [5.897, 9.001, 17.844], [10.31, 0.537, 23.669], [5.058, 4.036, 23.695], [6.23, 7.647, 20.095], [5.015, 2.289, 21.738], [3.816, 3.744, 19.951], [8.485, 7.622, 16.548], [4.852, 9.221, 19.661], [3.682, 7.574, 19.357], [2.297, 2.281, 21.923], [7.434, 7.608, 18.33], [1.182, 7.533, 22.199], [9.018, 9.287, 23.301], [10.125, 6.55, 16.309], [7.541, 5.788, 21.922], [0.846, 6.513, 17.883], [9.137, 5.289, 17.664], [7.872, 7.537, 23.735], [6.427, 4.038, 22.219], [10.267, 9.287, 21.714], [4.75, 2.068, 14.567], [0.56, 0.584, 20.127], [6.737, 2.008, 18.265], [9.274, 2.307, 18.021], [2.544, 4.251, 15.506], [7.24, 4.758, 13.922], [6.644, 0.401, 16.21], [1.721, 2.54, 18.41], [2.492, 3.977, 19.142], [7.566, 8.985, 14.202], [4.329, 0.579, 14.654], [6.902, 3.713, 16.395], [9.503, 0.449, 15.767], [2.284, 6.844, 18.853], [4.196, 2.448, 17.597], [5.464, 10.001, 16.755], [5.482, 2.041, 11.574]]}, "structure_after_r2SCAN": {"cell_angstrom": [10.5, 10.5, 29.0], "elements": "O Si Si Si O O O Si O O O O O O O Si O O Si Si O O Si O O Si O O Si O Si O Si O Si O O O Si O O O O O Si Si O O O Si O O O O Si O O Si O O O O O Si O Si O Si Si Si O O O O Hf O O O Hf Hf O Hf O Hf Hf O O Hf O O O O Hf O O O O Hf Hf O O O Hf O O Hf O O O O Hf O Hf Hf O O Hf Hf Hf O O O O O O O O O Hf O O Hf Hf Hf Hf O O O O Hf O O O O O Cs Cs O O Be Cs Be O O Be O Be Cs", "tags": "00010101100101010011101101110001011110000001000010010101011110101100010112121211111222221212111212222222112122211212121121221211112122121122211111111111111111", "positions_angstrom": [[7.743, 0.365, 5.592], [9.655, 6.299, 8.211], [7.18, 1.645, 6.468], [8.386, 6.67, 11.058], [1.966, 5.513, 5.795], [2.691, 4.296, 9.674], [10.245, 7.582, 7.426], [2.288, 8.764, 10.243], [1.18, 9.823, 10.833], [6.762, 8.245, 5.398], [7.498, 1.3, 8.046], [9.526, 10.224, 9.675], [8.402, 5.485, 7.561], [4.788, 10.033, 13.329], [0.429, 5.288, 8.133], [0.613, 0.532, 14.82], [3.124, 0.401, 6.819], [3.268, 7.054, 7.557], [1.513, 8.245, 13.97], [2.534, 5.517, 10.806], [6.873, 6.013, 11.091], [9.973, 4.476, 5.841], [5.291, 6.476, 11.15], [5.344, 7.683, 12.217], [5.882, 6.712, 7.385], [0.242, 5.88, 12.842], [8.358, 8.264, 11.361], [7.073, 10.131, 10.179], [1.796, 0.036, 7.689], [5.55, 1.588, 6.268], [4.544, 6.226, 8.143], [2.169, 7.092, 10.304], [3.195, 3.532, 8.235], [9.174, 6.627, 9.672], [9.59, 1.709, 12.407], [8.474, 2.794, 12.423], [10.58, 5.3, 14.334], [1.057, 1.199, 8.583], [6.973, 10.341, 8.594], [4.412, 6.795, 5.259], [4.245, 4.676, 7.761], [9.366, 8.758, 5.407], [4.045, 2.17, 8.344], [4.04, 5.486, 11.577], [7.913, 9.271, 5.987], [8.308, 4.665, 6.163], [7.144, 5.593, 5.36], [2.264, 9.379, 8.734], [10.568, 1.624, 13.712], [2.872, 6.86, 5.979], [5.365, 10.351, 8.236], [4.853, 6.745, 9.624], [7.734, 9.245, 7.636], [3.625, 9.155, 11.065], [6.051, 6.814, 5.774], [0.1, 1.738, 11.062], [7.751, 3.126, 6.137], [8.522, 9.807, 10.89], [1.097, 9.786, 13.875], [3.044, 8.033, 13.434], [0.592, 7.464, 12.856], [1.903, 3.441, 7.223], [9.258, 5.856, 12.129], [0.908, 4.65, 6.7], [1.378, 5.141, 11.89], [4.17, 8.796, 12.568], [0.64, 10.018, 6.718], [0.274, 8.526, 6.227], [4.538, 0.976, 7.386], [0.409, 0.554, 10.03], [1.712, 7.989, 5.589], [8.836, 0.183, 12.192], [9.525, 7.042, 19.401], [2.815, 5.392, 21.791], [8.125, 3.631, 18.248], [10.788, 1.897, 21.584], [1.272, 7.589, 15.387], [2.816, 8.893, 21.794], [5.527, 1.748, 19.449], [5.23, 5.241, 19.472], [6.563, 0.036, 20.042], [10.701, 5.407, 19.385], [1.89, 1.009, 15.681], [4.282, 8.892, 23.191], [6.946, 0.149, 22.089], [8.061, 1.9, 21.792], [5.534, 5.398, 21.607], [6.946, 7.147, 22.09], [9.572, 3.688, 19.737], [5.577, 0.146, 23.564], [3.475, 5.029, 18.397], [8.392, 3.649, 23.608], [0.516, 8.826, 19.348], [6.756, 3.601, 19.852], [1.615, 3.845, 19.923], [8.059, 8.898, 21.794], [4.213, -0.003, 19.016], [4.282, 1.891, 23.191], [9.538, 1.897, 23.172], [10.831, 7.147, 23.539], [8.39, 0.15, 23.607], [10.787, 5.396, 21.584], [4.28, 5.392, 23.189], [5.533, 8.897, 21.608], [1.613, 7.083, 19.925], [2.921, 0.439, 17.435], [3.134, 7.141, 23.608], [9.212, 9.34, 18.47], [3.134, 3.642, 23.607], [5.577, 7.143, 23.564], [1.702, 0.142, 22.072], [6.89, 5.467, 18.122], [6.121, 1.924, 16.223], [1.702, 3.642, 22.069], [4.5, -0.313, 16.088], [3.133, 0.142, 23.612], [8.71, 0.332, 17.34], [9.538, 5.396, 23.172], [0.516, 2.112, 19.462], [1.74, 9.405, 17.879], [10.832, 3.644, 23.54], [6.336, 8.648, 17.711], [10.829, 0.147, 23.54], [5.577, 3.646, 23.566], [6.713, 7.281, 19.972], [5.534, 1.899, 21.608], [4.301, 3.372, 19.858], [8.858, 7.256, 16.437], [5.313, 8.849, 19.553], [4.171, 7.189, 19.227], [2.816, 1.891, 21.794], [7.888, 7.269, 18.258], [1.701, 7.143, 22.07], [9.537, 8.896, 23.172], [10.516, 6.236, 16.224], [8.06, 5.397, 21.792], [1.337, 6.164, 17.732], [9.638, 4.904, 17.543], [8.392, 7.146, 23.606], [6.946, 3.648, 22.09], [10.787, 8.897, 21.584], [5.052, 1.839, 14.558], [1.056, 0.192, 19.987], [7.207, 1.675, 18.16], [9.746, 1.89, 17.934], [2.763, 3.856, 15.566], [7.316, 4.803, 14.051], [7.029, 0.08, 16.115], [2.202, 2.16, 18.293], [2.986, 3.6, 19.038], [7.912, 8.694, 14.208], [4.606, 0.355, 14.626], [7.419, 3.362, 16.281], [9.84, 0.083, 15.719], [2.771, 6.463, 18.713], [4.676, 2.092, 17.512], [5.862, 9.675, 16.661], [5.698, 2.019, 11.698]]}, "run_times": ["melt and quench of 2 cells with the learned potential PET-MAD, 64 runs (158 atoms): 2,095 to 4,221 s each on 4 vCPUs (AMD EPYC, Intel Xeon).", "r²SCAN relaxation, 125 runs (158 atoms): 93 to 1,151 s each on 16 vCPUs (AMD EPYC, Intel Xeon).", "HSE06 single point, 4 runs (158 atoms): 336 to 896 s each on 16 vCPUs (AMD EPYC, Intel Xeon)."]}